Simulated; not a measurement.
{"formula": "Y3Pt3Al", "space_group": "Cmcm", "property": "electric field gradients and quadrupole couplings", "method": {"name": "r²SCAN", "program": "dft", "known_error": "These runs use's own PAW data, which differ from the ground state's."}, "notes": ["The gradients are for atoms at rest. Vzz is the tensor's principal value of largest size. A coupling is the size of eQVzz/h, for the isotope's tabulated quadrupole moment Q (Stone, IAEA, INDC(NDS)-0833, 2021). A site's number counts its element's sites in the structure's order.", "Spin–orbit coupling is left out, which can move the gradients at and beside Pt. In our tests it moved some heavy elements' by next to nothing, and Bi's in Bi₂Se₃ by over half."], "caution": "Some of these results are doubtful; see the notes after them.", "structure": {"cell": {"a": 4.001, "b": 10.471, "c": 14.35}, "sites": [["Y", "4c", 0, 0.0149, 0.25], ["Y", "8f", 0, 0.2894, 0.1083], ["Pt", "4c", 0, 0.7388, 0.25], ["Pt", "8f", 0, 0.4248, 0.5884], ["Al", "4a", 0, 0, 0]], "relaxed_in": "r²SCAN", "starting_structure": "a calculated one from the Alexandria database"}, "values": {"sites": {"Y1": {"Vzz_1e21_V_per_m2": 2.11, "asymmetry": 0.48}, "Y2": {"Vzz_1e21_V_per_m2": -3.07, "asymmetry": 0.63}, "Pt1": {"Vzz_1e21_V_per_m2": 33.1, "asymmetry": 0.2, "Vzz_axis": "along a"}, "Pt2": {"Vzz_1e21_V_per_m2": -21.2, "asymmetry": 0.86, "Vzz_axis": "at 54° to its shortest bond (to Al)"}, "Al": {"Vzz_1e21_V_per_m2": 3.6, "asymmetry": 0.46, "isotope": "27Al", "quadrupole_coupling_size_MHz": 12.8, "highest_NQR_line_MHz": 3.69}}}, "ground_state": {"method": "r²SCAN", "program": "dft", "energy_above_hull_meV_per_atom": 61, "magnetic_order": "none"}, "notes_on_the_results": {"notes": ["By Löwdin's projections in the DFT code, Pt1's d orbitals hold 8.98 electrons, and dxy + dx²−y² − (dxz + dyz)/2 − dz² is −0.02, with z along the axis of Vzz; Pt2's d orbitals hold 9.06 electrons, and dxy + dx²−y² − (dxz + dyz)/2 − dz² is +0.03, with z along the axis of Vzz. These counts move charge from anions to cations, so they compare only between sites with like neighbours, and to about 0.03 electron. A positive imbalance makes Vzz more positive, but uneven p orbitals, which aren't counted, often outweigh it.", "The gradient at Pt1 and Pt2 is what is left of large parts that cancel.", "At Y1, Y2 and Al, a coarser mesh of k-points may change the gradient by up to a quarter, or by 0.04 × 10²¹ V/m² where it is small.", "We haven't compared a gradient at Pt1 and Pt2 with measurement, so the known error doesn't cover it.", "Where the asymmetry is near 1, Vzz's sign and axis say little."]}, "run_times": {"this_property": ["r²SCAN single point with electric field gradients (14 atoms, 648 k-points): 1.9 min on 4 vCPUs (Intel Xeon).", "r²SCAN single point with electric field gradients on a coarser k-mesh as a check (14 atoms, 288 k-points): 75 s on 4 vCPUs (Intel Xeon).", "r²SCAN single point (14 atoms, 288 k-points): 11 s on 16 vCPUs (AMD EPYC).", "Together these used 15 vCPU-minutes."]}}